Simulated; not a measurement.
{"formula": "Ca2MgMn2O8·2H2O", "space_group": "P-1", "property": "magnetic ordering temperature, exchange couplings and magnons", "method": {"name": "r²SCAN+U (U = 1.7 eV on Mn) fit to collinear orders' energies, with a classical Monte Carlo", "program": "The DFT code and UppASD 6.0.2", "known_error": "On oxides and fluorides with a U it was mostly too low, and came within a quarter of the measured ordering temperature for 7 of 9 in our first test but only 1 of 11 in a second, where it gave 0.1 to 2 times the measured one, and it was far too high for a ferromagnetic iodide."}, "notes": ["These values belong to the calculated collinear order, which may well not be the real one, and another order would have others.", "The couplings are from the energies of collinear orders, with the relaxed crystal held. 25 runs were made, in cells of up to 38 atoms. The k-meshes have 24 to 48 points.", "The model leaves out anisotropy, which can hold a collinear order against a small gain.", "The Curie–Weiss temperature is much rougher than an ordering temperature, and can have the wrong sign where couplings compete.", "A coupling's neighbours are the number of such pairs that an atom of its first site has, on average.", "With the same couplings, quantum spins S would have mean-field and Curie–Weiss temperatures (S + 1)/S times as large as these classical ones.", "With a U the couplings and magnons may still be too strong. Classical spins order too low, which can hide that in the temperature.", "The remaining notes are on the crystal's structure and ground state.", "In our tests on oxides, the gap in r²SCAN with a U missed measured ones by 0.5 eV on average, and was about as often too wide as too narrow.", "r²SCAN+U can choose the wrong magnetic order, or give one to a crystal that really has none."], "caution": "Some of these results are doubtful; see the notes after them.", "values": {"neel_temperature_K": null, "mean_field_temperature_K": null, "curie_weiss_temperature_K": 0.057, "model_keeps_the_order": false, "magnon_bandwidth_meV": null, "mean_spins_with_what_they_induce_μB": {"Mn": 2.0}, "chief_couplings": [{"pair": "Mn–Mn", "distance_Å": 3.97, "neighbours": 1, "spins": "opposed", "J_meV": -0.59}, {"pair": "Mn–Mn", "distance_Å": 4.17, "neighbours": 1, "spins": "opposed", "J_meV": -0.2}, {"pair": "Mn–Mn", "distance_Å": 4.44, "neighbours": 1, "spins": "opposed", "J_meV": -0.59}, {"pair": "Mn–Mn", "distance_Å": 4.88, "neighbours": 1, "spins": "opposed", "J_meV": -0.09}, {"pair": "Mn–Mn", "distance_Å": 5.56, "neighbours": 2, "spins": "parallel", "J_meV": 0.46}, {"pair": "Mn–Mn", "distance_Å": 5.65, "neighbours": 1, "spins": "opposed", "J_meV": 0.11}, {"pair": "Mn–Mn", "distance_Å": 5.81, "neighbours": 2, "spins": "parallel", "J_meV": 0.09}, {"pair": "Mn–Mn", "distance_Å": 6.06, "neighbours": 1, "spins": "opposed", "J_meV": 0.21}, {"pair": "Mn–Mn", "distance_Å": 6.65, "neighbours": 2, "spins": "parallel", "J_meV": -0.02}, {"pair": "Mn–Mn", "distance_Å": 6.65, "neighbours": 1, "spins": "opposed", "J_meV": 0.0}, {"pair": "Mn–Mn", "distance_Å": 6.89, "neighbours": 1, "spins": "opposed", "J_meV": 0.03}, {"pair": "Mn–Mn", "distance_Å": 6.96, "neighbours": 2, "spins": "parallel", "J_meV": 0.01}, {"pair": "Mn–Mn", "distance_Å": 7.57, "neighbours": 2, "spins": "parallel", "J_meV": 0.04}, {"pair": "Mn–Mn", "distance_Å": 7.57, "neighbours": 2, "spins": "parallel", "J_meV": -0.01}]}, "structure": {"cell": {"a": 5.559, "b": 5.811, "c": 6.965, "alpha": 108.03, "beta": 97.69, "gamma": 108.49}, "sites": [["Ca", "2i", 0.3466, 0.6946, 0.2245], ["Mg", "1a", 0, 0, 0], ["Mn", "2i", 0.329, 0.6665, 0.7534], ["O", "2i", 0.0813, 0.6604, 0.8756], ["O", "2i", 0.0753, 0.9526, 0.2747], ["O", "2i", 0.284, 0.3524, 0.6159], ["O", "2i", 0.3605, 0.8452, 0.6077], ["O", "2i", 0.3949, 0.2483, 0.0546], ["H", "2i", 0.0739, 0.1615, 0.689], ["H", "2i", 0.1569, 0.1202, 0.3995]], "relaxed_in": "r²SCAN+U (U = 1.7 eV on Mn)", "starting_structure": "a calculated one from the Open Quantum Materials Database"}, "ground_state": {"method": "r²SCAN+U", "program": "dft", "energy_above_hull_meV_per_atom": 70, "magnetic_order": "antiferromagnetic"}, "notes_on_the_results": {"notes": ["They are fitted to E = −Σ J e·e over pairs of unit vectors, so a positive J favours parallel spins. There are 14 couplings, out to 7.6 Å, which take in those of longer bonds. The fit has no separate term for 2 bonds within that reach, the shortest at 7.00 Å, so their couplings are either missing or taken in by others. The fit misses the energies by 0.00 meV per spin, where those energies span 2.2 meV per spin. One of the orders lies 0.10 meV per spin below the calculated order.", "All of one atom's couplings add up to: Mn +2.24 meV. In such a sum each counts as positive where it favours this order. In the model, parallel spins lie 1.1 meV per spin above this order, with the structure held.", "Cooled in UppASD, the model ends in another collinear order, 0.10 meV per spin below this order. That gain is 8.2% of the cooled state's energy. In that state the Mn–Mn pairs at 5.81 Å that are parallel in this order have a mean cosine of −1.00, and the Mn–Mn pairs at 6.06 Å that are opposed in this order have a mean cosine of +1.00.", "In a classical Monte Carlo (UppASD) the cooled state orders at 5.7 K, against 9.4 K in mean field. Since that state isn't the collinear order that was calculated, neither of its temperatures is given as a value."]}, "run_times": {"this_property": ["r²SCAN+U single point, 25 runs (spin-polarised): from 8 s (19 atoms, 48 k-points) to 46 s (38 atoms, 24 k-points) on 16 vCPUs (Intel Xeon), summing to 8.7 min.", "UppASD, classical Heisenberg Monte Carlo temperature scan with the model's ground state (2 spins and 20 couplings per cell, supercells of some thousands of spins): 21 s on 16 vCPUs (Intel Xeon).", "Together these used 2.4 vCPU-hours."]}}